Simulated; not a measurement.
{"material": "amorphous Ta₆₇Ti₁₃Ge₁₂Hf₈ oxide", "nominal_atomic_percent": {"Ge": 3.6, "Hf": 2.4, "O": 70.01, "Ta": 20.09, "Ti": 3.9}, "how_its_cells_were_made": "The learned potential PET-MAD-S 1.6 cooled 6 melts of about 100 atoms (starting temperature 4100 to 4500 K) at 91 to 99 K/ps, with its pressure corrected to DFT's, to 45% of their starting temperature, and then to 300 K in a few ps. VASP, in r²SCAN+rVV10 without spin, then relaxed each glass's atoms and volume at 0 K. Springs kept the hot anions from pairing. So fast a quench leaves more disorder than a real glass has, and the composition may really crystallise or unmix.", "cell": "Number 4 of 6. One cell's values scatter about the glass's.", "atoms_in_the_cell": {"Ge": 3, "Hf": 3, "O": 70, "Ta": 20, "Ti": 4}, "structure": {"method": "A learned potential's quench, last relaxed in r²SCAN+rVV10 by our DFT code.", "cubic_cell_side_angstrom": 10.877, "positions_angstrom": {"Ge": [[5.73, 6.78, 7.02], [8.96, 6.19, 7.62], [9.65, 2.97, 4.4]], "Hf": [[8.36, 8.53, 3.48], [8.12, 1.4, 7.08], [2.13, 7.36, 2.44]], "O": [[4.37, 1.58, 6.73], [3.19, 4.21, 7.17], [8.13, 9.75, 5.13], [8.31, 6.51, 3.92], [10.81, 3.37, 5.7], [4.35, 9.89, 4.7], [9.91, 5.8, 6.24], [6.48, 6.55, 2.15], [8.72, 5.1, 9.03], [8.8, 7.86, 1.49], [8.99, 1.6, 5.31], [0.34, 8.84, 6.89], [1.91, 8.83, 1.24], [6.73, 9.23, 0.74], [1.74, 8.29, 9.37], [3.87, 4.87, 2.96], [4.38, 10.37, 1.79], [0.65, 10.62, 9.06], [6.33, 0.88, 4.33], [8.47, 2.97, 10.64], [5.08, 7.01, 8.71], [0.4, 4.45, 8.2], [4.45, 2.18, 2.49], [8.37, 0.13, 10.48], [5.71, 8.49, 6.34], [8.76, 5.35, 0.99], [6.89, 1.55, 1.7], [2.07, 8.04, 4.36], [5.09, 5.06, 10.74], [0.23, 5.86, 10.62], [10.26, 2.16, 2.95], [0.38, 3.2, 10.69], [6.4, 8.95, 3.52], [10.22, 8.63, 10.66], [6.75, 2.91, 6.53], [9.77, 4.65, 3.55], [9.55, 2.3, 8.21], [1.46, 4.01, 2.36], [2.37, 3.19, 5.06], [2.55, 5.27, 9.57], [2.31, 0.29, 0.11], [3.3, 0.06, 8.46], [8.7, 10.24, 2.48], [7.72, 7.44, 9.89], [2.75, 5.98, 1.1], [2.17, 1.45, 2.55], [5.63, 9.86, 9.12], [4.96, 3.33, 4.54], [3.02, 8.79, 6.86], [1.25, 5.56, 4.82], [4.76, 7.73, 0.45], [4.52, 6.47, 5.72], [10.01, 8.22, 4.7], [6.87, 1.62, 8.84], [7.82, 3.44, 3.81], [9.21, 10.6, 7.23], [1.7, 6.33, 7.16], [5.61, 4.97, 7.53], [10.1, 7.11, 8.67], [0.98, 0.29, 6.34], [6.37, 0.15, 6.96], [0.1, 10.59, 4.02], [5.12, 1.16, 10.56], [0.21, 6.82, 2.66], [3.07, 3.06, 0.42], [4.17, 7.56, 2.91], [4.65, 2.93, 8.81], [6.21, 4.19, 2.14], [7.51, 6.85, 6.99], [10.7, 10.75, 1.02]], "Ta": [[1.72, 10.06, 7.6], [1.37, 4.44, 6.38], [5.99, 8.29, 10.02], [9.32, 6.84, 10.75], [9.93, 3.59, 9.39], [7.83, 5.16, 2.61], [1.15, 6.57, 8.87], [5.01, 0.81, 8.42], [7.28, 1.57, 10.7], [3.7, 1.09, 1.0], [10.44, 6.3, 4.36], [6.26, 2.38, 3.28], [4.95, 3.31, 6.42], [2.96, 3.25, 3.33], [6.2, 10.05, 5.31], [10.23, 10.0, 5.79], [4.37, 4.75, 9.05], [1.76, 4.36, 0.54], [1.0, 9.74, 10.71], [3.69, 8.19, 5.25]], "Ti": [[4.86, 5.73, 1.66], [0.4, 0.75, 2.64], [8.89, 9.73, 0.84], [5.29, 8.82, 2.01]]}}, "density": {"method": "The volume that VASP's r²SCAN+rVV10 gave after the learned potential's quench.", "known_error": "It was 4% from the measured density (root mean square) in 45 oxide glasses and dense films.", "g_per_cm3": 7.33}, "thermal_conductivity": {"method": "Calculated by the harmonic theory of Allen and Feldman, in r²SCAN+rVV10 without spin, by our plane-wave PAW DFT code. That relaxed the cell's atoms again at its volume, to 0.003 eV/Å, and found its force constants by perturbation theory, at 500 eV and Γ. They were interpolated to 4×4×4 wavevectors, with the long-ranged forces of the Born charges. A mode's diffusivity sums its couplings to the others by the heat flux, and we gave that sum's delta function a Gaussian's standard deviation of 1.1 meV, which is four spacings of the lower half of the modes. The modes have Bose–Einstein statistics, and the structure is frozen at every temperature. Anharmonicity, the long free paths of sound waves, any electrons' heat and a film's interfaces are left out.", "known_error": "It usually reads low, and it failed its check on films. For about 55 bulk oxide glasses at room temperature, it gave a median 0.8 of the measured value, and 0.65 to 1.1 for eight in ten. About a quarter of those were measured as diffusivities, which we multiplied by our own heat capacities. For 19 oxide and nitride films the median was 0.8 too, but that range was 0.5 to 1.6, and it predicted the changes between one laboratory's films no better than assuming none. In–Zn and In–Ga–Zn oxides read 0.45 to 0.75, and no oxide of Hf or Zr could be checked. Other temperatures are nearly unchecked, and the cold values can be much lower still, as Si₃N₄'s was at 100 K.", "at_300_k_w_per_m_k": 0.751, "along_x_y_and_z_at_300_k_w_per_m_k": [0.763, 0.7, 0.789], "by_temperature_w_per_m_k": {"100 K": 0.374, "150 K": 0.513, "200 K": 0.616, "250 K": 0.693, "300 K": 0.751, "400 K": 0.827, "500 K": 0.873, "600 K": 0.901}}, "dielectric_response": {"method": "Perturbation theory in r²SCAN+rVV10 by our DFT code, on a shifted 2×2×2 mesh, with the ions' part from the harmonic modes at Γ. One soft mode can dominate that part in a cell.", "known_error": "These weren't themselves checked against measurements. In 356 oxide cells both constants were a median 2% above those of a method in VASP, whose static constant erred by about 25% against measured oxides. That one was 1.6 to 1.8 times too high for five of nine films with much La or Zr, and only 0.4 to 0.6 of the four highest measured constants, those of Nb₂O₅, SrTa₂O₆, LaLuO₃ and a bismuth borate.", "electronic_dielectric_constant": 4.48, "static_dielectric_constant": 23.1, "mean_born_charges_e": {"Ge": 4.14, "Hf": 5.3, "O": -2.46, "Ta": 6.23, "Ti": 4.77}}, "run_times": ["r²SCAN+rVV10 relaxation, perturbation theory with a field and Allen–Feldman sums in our DFT code (100 atoms): 716 s on 16 vCPUs (AMD EPYC)."]}